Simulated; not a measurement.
{"formula": "LaNiGa", "space_group": "C2/m", "property": "optical response and colour of a metal", "method": {"name": "r²SCAN", "program": "dft", "known_error": "In our tests on 21 metals, its reflectance near 633 nm missed the measured one by 4 percentage points in the median, but by 19 to 28 in copper, TiN and AuAl₂, and in an earlier test by 38 in VN."}, "notes": ["The spectrum is that of independent particles, without local fields or spin–orbit coupling. The free electrons' damping isn't calculated, but taken as 0.1 eV. The transitions between bands are smeared by 0.1 eV, and their lifetimes, which would smooth peaks and dips, are left out.", "A reflectance is a flat surface's at normal incidence, and the colour is that of its mirror reflection in daylight. They and ε are means over polarisations. The film is free-standing and has that mean ε, and the sunlight is AM1.5G. The sphere is far smaller than the wavelength, and a value for a range is a mean over photon energy.", "r²SCAN misplaces the f levels of La, so the transitions from or to them are unreliable.", "The lowest plasmon is taken as the first energy at which ε₁ rises through zero with an ε₂ under 2, or under 5 if that zero is sharp. The strongest peak of energy loss can lie far higher. Over 8 eV ε₁ often grazes zero, so the plasmon can be many eV wide, and another zero could have counted. Its energy hasn't been tested against measurement."], "caution": "The crystal's structure or ground state is in some doubt; see the notes after the results.", "structure": {"cell": {"a": 11.387, "b": 4.266, "c": 5.17, "beta": 100.41}, "sites": [["La", "4i", 0.1172, 0, 0.3179], ["Ni", "4i", 0.2048, 0, 0.8729], ["Ga", "4i", 0.3998, 0, 0.1767]], "relaxed_in": "r²SCAN", "starting_structure": "a calculated one from the Alexandria database"}, "values": {"unscreened_plasma_energy_of_free_electrons_eV": 3.21, "least_unscreened_plasma_energy_over_polarisations_eV": 2.74, "polarisation_of_plasmon_and_onset": "in the direction in which the crystal conducts best", "lowest_plasmon_eV": 12.84, "interband_onset_eV": null, "reflectance_percent": {"450 nm": 51, "550 nm": 51, "633 nm": 53, "650 nm": 54}, "permittivity_at_633_nm": {"ε1": 1.2, "ε2": 19}, "interband_ε2": {"0.5 eV": 45, "0.75 eV": 45, "1 eV": 36, "1.25 eV": 29, "1.5 eV": 24, "2 eV": 19, "3 eV": 15, "5 eV": 7.2}, "colour_CIELAB": {"L*": 77, "a*": 2, "b*": 1, "C*": 2}, "sunlight_absorbed_by_an_opaque_piece_percent": 43, "daylight_through_a_10_nm_film_percent": 25, "width_of_hyperbolic_range_eV": 0.0, "absorption_of_a_small_sphere_in_water_um2_per_um3": {"400 to 700 nm": 16, "700 to 1350 nm": 5.1}, "mean_interband_ε2_from_800_to_2500_nm": 36}, "ground_state": {"method": "r²SCAN", "program": "dft", "energy_above_hull_meV_per_atom": 9, "magnetic_order": "none"}, "notes_on_the_results": {"notes": ["The free electrons' plasma energy is 3.21 eV (3.5 nearly perpendicular to the bc plane, 3.4 along b and 2.7 at 5° from c). The plasmon is given for light polarised in the direction in which the crystal conducts best. That polarisation's ε₁ first rises through zero at 1.85 eV, but with an ε₂ of 19 that is too damped to count as a plasmon. The lowest zero that is sharp, or has little loss, is the plasmon at 12.84 eV.", "For light polarised in the direction in which the crystal conducts best, the ε₂ of the transitions between bands is already over 1 at 0.3 eV, the lowest energy that is looked at, so no onset is given. A clear window, in which it stays under 1 just above the plasmon, is looked for only where the plasmon lies under 5 eV.", "At 633 nm, by axis, ε is −3.8 + 19i at 50° from c, −2.8 + 13i along b and 10 + 24i at 40° from a. Depending on the polarisation, the reflectance runs from 52 to 57%, a contrast of 5 points.", "The absorption of a small sphere of it in water has no strong, clear peak between 0.5 and 5 eV, but rises to 69 μm² per μm³ by 5 eV. The sphere's plasmon needs ε₁ near −3.5 and a small ε₂.", "From 0.38 eV to 2.67 eV, ε₁ is negative for one polarisation and positive for another. But to count as hyperbolic it has to be larger in size than ε₂ in both, and no such range is 0.05 eV wide. Within that stretch it comes nearest at 1.80 eV, where ε is −5.5 + 17i along b and 9.5 + 21i at 39° from a.", "The remaining notes are on the crystal's structure and ground state.", "The crystal lies 9 meV per atom above another structure of this formula, one from the Materials Project in space group P2_1/c."]}, "run_times": {"this_property": ["r²SCAN single point with independent-particle optics (6 atoms, 540 k-points, 113 bands, k·p interpolation between the k-points): 2.0 min on 4 vCPUs (AMD EPYC)."]}}